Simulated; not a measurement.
{"formula": "Ni3Cu", "space_group": "I4/mmm", "property": "magnetic moments under pressure", "method": {"name": "r²SCAN, from cells of slightly less and more volume with the shape and atoms relaxed, at 0 K", "program": "dft", "known_error": "In our tests of r²SCAN on three strongly magnetic metals, the net moment's fall with pressure was within 12% of the measured one in two of them, but three times too small in YFe₂, and in 29 crystals whose d ln m/d ln V was 1 or more, another meta-GGA found no magnetic order in half, and typically differed by a factor of two in the rest."}, "notes": ["The remaining notes are on the crystal's structure and ground state.", "r²SCAN can give a metal moments that are too large, or that the real one lacks, and can choose the wrong order."], "caution": "The crystal's structure or ground state is in some doubt; see the notes after the results.", "structure": {"cell": {"a": 3.499, "c": 13.986}, "sites": [["Ni", "4c", 0, 0.5, 0], ["Ni", "4d", 0, 0.5, 0.25], ["Ni", "4e", 0, 0, 0.1255], ["Cu", "4e", 0, 0, 0.3751]], "relaxed_in": "r²SCAN", "starting_structure": "a calculated one from the Alexandria database"}, "values": {"log_moment_slope_with_log_volume": 0.99, "hydrostatic_bulk_modulus_GPa": 205}, "ground_state": {"method": "r²SCAN", "program": "dft", "energy_above_hull_meV_per_atom": 50, "magnetic_order": "ferromagnetic"}, "notes_on_the_results": {"notes": ["With 2% less and more volume (steps of 0.02 in ln V), and the shape and atoms relaxed, in the same magnetic order, the pressure changes by +4.30 and −3.90 GPa, which is a bulk modulus of 205 GPa. Each 1% of volume changes a by 0.33% and c by 0.34%.", "The integral of the spin density's size, which is 0.56 μB per atom, changes by −1.97% when squeezed and by +1.98% when stretched, so d ln m/d ln V is 0.99. The net moment changes by −0.029 and +0.028 μB per formula unit.", "The remaining notes are on the crystal's structure and ground state.", "Another structure of this formula, one from Alexandria in space group R-3m, lies 24 meV per atom below the crystal."]}, "run_times": {"this_property": ["r²SCAN relaxation in a fixed cell, 7 runs (8 atoms, 1,125 k-points, spin-polarised): from 10 s (1 step) to 20 s (3 steps) on 16 vCPUs (AMD EPYC), summing to 1.8 min."]}}